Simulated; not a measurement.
{"formula": "CaGe2O5", "space_group": "P-1", "property": "point defect", "of": {"defect": "Ge on Ca's site"}, "method": {"name": "r²SCAN supercell at one k-point, searched from several starting structures in PBEsol, corrected for its size, and set against HSE06's band edges", "program": "VASP 6.6.1, with our DFT code for the band edges and the permittivity, and pydefect 0.10.1 for the correction", "known_error": "This sort of defect wasn't checked systematically, but donors' levels deeper than 0.1 eV were 0.4 eV from measured ones on average, and anion vacancies' 0.6 eV; formation energies were 0.5 eV off for Schottky and Frenkel pairs, nearly all in halides, and a like calculation of neutral oxygen vacancies was 0.8 eV off."}, "notes": ["Charges from +2 to 0 were calculated, in a supercell of 80 atoms whose images lie 9.9 Å apart. There, at one mean-value k-point, away from Γ, VASP relaxed nine defect structures with PBEsol, and then, with r²SCAN, the best at each charge that the defect held. A relaxation stops, often at its first step in the second functional, once it is predicted to gain under 4 meV more in the first or 8 meV in the second, and that gain is counted. One that runs out of steps may have up to 50 meV left. The size correction (after Kumagai and Oba) uses a static permittivity of 10.7 to 12.1 by axis.", "Places off the site weren't searched at a charge of +2, and so small an ion may lie lower at one. Only the nearest neighbours are listed, so longer bonds may be left out. HSE06 often makes so wide a gap too narrow, by a few tenths of an eV or, in the widest, by over 2 eV, so levels may lie further from one edge or both than is given, and one just inside the true gap may be missed. The edges' error also passes into the formation energies of charged states, and of those with a shallow or localised carrier.", "The remaining notes are on the crystal's structure and ground state.", "The gap in r²SCAN is typically 20 to 30% too narrow, by our tests."], "caution": "Some of these results are doubtful; see the notes after them.", "structure": {"cell": {"a": 5.424, "b": 5.536, "c": 6.882, "alpha": 105.19, "beta": 101.96, "gamma": 106.73}, "sites": [["Ca", "2i", 0.3387, 0.6807, 0.2308], ["Ge", "1a", 0, 0, 0], ["Ge", "1b", 0, 0, 0.5], ["Ge", "2i", 0.3113, 0.6807, 0.7421], ["O", "2i", 0.068, 0.9299, 0.2459], ["O", "2i", 0.0787, 0.6851, 0.8849], ["O", "2i", 0.2597, 0.3571, 0.5812], ["O", "2i", 0.3, 0.8867, 0.589], ["O", "2i", 0.3777, 0.2346, 0.0656]], "relaxed_in": "r²SCAN", "starting_structure": "a measured one from the Crystallography Open Database"}, "values": {"host_band_gap_eV": 4.62, "stable_charges": [2, 0], "further_charges_may_be_stable": true, "transition_levels": [{"charges": "+2/0", "above_valence_band_eV": 1.96, "below_conduction_band_eV": 2.67}], "formation_energy_with_fermi_level_at_valence_band_top_eV": {"+2": -2.72, "+1": -0.62, "0": 1.19}, "formation_energy_with_fermi_level_in_mid_gap_eV": 1.19, "growth_for_these_energies": {"favours_the_defect": "most", "chemical_potentials_from_elements_at_0_K_eV": {"Ge": 0.0, "Ca": -4.63}, "in_equilibrium_with": ["elemental Ge", "solid GeO₂ from the Materials Project"]}, "opposite_growth": {"chemical_potentials_from_elements_at_0_K_eV": {"Ge": -3.39, "Ca": -5.99}, "in_equilibrium_with": ["O₂ gas at 1000 K and 1 bar", "solid CaGeO₃ from the Materials Project"], "adds_to_formation_energy_eV": 2.03}, "capture_of_a_carrier": {"charge_before": 2, "captures": "electron", "zero_phonon_line_eV": 2.52, "relaxation_energy_eV": 1.6, "mean_phonon_energy_meV": 47, "huang_rhys_factor": 33.7, "classical_barrier_to_nonradiative_capture_eV": 0.13, "emission_peak_if_radiative_eV": 0.92, "emission_width_at_300_K_eV": 0.76}}, "ground_state": {"method": "r²SCAN", "program": "our DFT code", "energy_above_hull_meV_per_atom": 0, "magnetic_order": "none"}, "notes_on_the_results": {"notes": ["Aligned by the mean electrostatic potential, HSE06's valence-band top lies 0.84 eV below r²SCAN's, and its conduction-band bottom 0.33 eV above r²SCAN's, whose gap is 3.46 eV with the supercell's settings. Unless it is said below, a deep level stays put while those edges move, so its depth changes by that edge's shift.", "The level (+2/0) takes more than one electron at once (negative U), and there the charge +1 lies 0.15 eV higher.", "At a charge of +2, it has 5 O at 1.86 to 2.03 Å, where Ca had 7 O at 2.29 to 2.52 Å, and lies 0.6 Å off the site. At a charge of 0, it has 5 O at 1.97 to 2.62 Å, where Ca had 7 O at 2.29 to 2.52 Å, and lies 0.3 Å off the site.", "At a charge of +2 the defect can capture an electron from the conduction-band bottom, which frees 2.52 eV. The atoms then move, by 3.8 amu^½ Å in mass-weighted distance, and give 1.60 eV to phonons, so the emission peaks at 0.92 eV. Of that relaxation, 0.35 eV is the correction for the cell's size, mostly for the ions' polarisation beyond it. The motion and its forces are only those within the cell. By the forces that set off that motion, the phonons' mean energy is 47 meV, and so the Huang–Rhys factor is 34. That makes the band 0.65 eV wide at half its height in the cold, and 0.76 eV at 300 K. The two states' parabolas cross 0.13 eV up, which is the classical barrier to capture without light. Any error in HSE06's gap passes into these energies. This capture is at the level (+2/+1), 2.10 eV above the valence-band top and 2.52 eV below the conduction-band bottom. That isn't among the levels above, since the state at a charge of +1 misses being stable by 0.15 eV where it comes nearest. In that state, with one unpaired electron and 42% of the atoms' spin on one Ge, it has 5 O at 1.93 to 2.32 Å, where Ca had 7 O at 2.29 to 2.52 Å, and lies 0.5 Å off the site. Stiff modes rule the phonons' mean energy, so the Huang–Rhys factor is a lower bound. In our tests in GaN, this method's emission peaks were 0.15 to 0.9 eV too low.", "No run was made at a negative charge, since the search stops where PBEsol shows no level of the defect's own for more electrons, so such a state isn't ruled out.", "O₂ is taken as no richer than at 1000 K and 1 bar, and all else is at 0 K. With the Fermi level less than 1.36 eV above the valence-band top its energy is below zero, so it would form until it had pushed the Fermi level back.", "Another form of this crystal is 2 meV per atom lower, so this one may be unstable to a distortion that this supercell can't hold."]}, "run_times": {"this_property": ["Our DFT code, r²SCAN single point (16 atoms, 60 k-points): 7 s on 4 vCPUs (AMD EPYC).", "Our DFT code, HSE06 single point with band energies (16 atoms, 36 k-points, bands at 1 k-point): 27 s on 16 vCPUs (AMD EPYC).", "Our DFT code, r²SCAN single point with band energies (16 atoms, 120 k-points, bands at 4 k-points): 8 s on 16 vCPUs (AMD EPYC).", "Our DFT code, r²SCAN DFPT Γ-point phonons, permittivity and Born charges with their ground state (16 atoms, 60 k-points, 60-point k-mesh for the density and further k-points of its own for the field's response): 38 s on 16 vCPUs (AMD EPYC).", "pydefect, finite-size charge corrections, 8 runs: 2 to 3 s each on 4 vCPUs (AMD EPYC), summing to 22 s.", "Its runs, timed or not, include those on the perfect crystal, and any on an element, but not those behind its hull of competing phases."]}}